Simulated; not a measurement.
{"formula": "Ba11Bi10", "space_group": "I4/mmm", "property": "Bader charges", "method": {"name": "r²SCAN+rVV10, with Bader's analysis of the density", "program": "our DFT code", "known_error": "In our tests on over 100 crystals, our DFT code's and VASP's mean charges of an element differed by 0.01 e in the median, and by about 0.3 e at most, in perchlorates, where our DFT code's match a calculation with all the electrons."}, "notes": ["Sites are numbered by element in the order of the structure's list, and are given only where an element's atoms differ by 0.05 e or more.", "A Bader charge is not an oxidation state: in a salt it's usually smaller, and in an alloy it also counts how the atoms share the space.", "Our own script averages the atoms' charges, and gives any maximum of the density on a bond between two like atoms of a non-metal or metalloid to those atoms.", "Electrons between the atoms, as in an electride, count as an atom's unless the density has a maximum there.", "The values leave out spin–orbit coupling.", "The remaining notes are on the crystal's structure and ground state.", "A real form can lie above another if it is made at high pressure or temperature. DFT can also misrank two forms, as r²SCAN puts rutile above anatase, and hcp Co above bcc."], "caution": "The crystal's structure or ground state is in some doubt; see the notes after the results.", "structure": {"cell": {"a": 13.285, "c": 19.575}, "sites": [["Ba", "4e", 0, 0, 0.345], ["Ba", "8h", 0.168, 0.168, 0], ["Ba", "16n", 0, 0.2512, 0.1908], ["Ba", "16n", 0, 0.3301, 0.3957], ["Bi", "4d", 0, 0.5, 0.25], ["Bi", "4e", 0, 0, 0.1182], ["Bi", "8h", 0.3805, 0.3805, 0], ["Bi", "8i", 0.359, 0, 0], ["Bi", "16m", 0.2107, 0.2107, 0.32]], "relaxed_in": "r²SCAN+rVV10", "starting_structure": "a calculated one from the Materials Project"}, "values": {"mean_charges_e": {"Ba": 1.24, "Bi": -1.36}, "charges_of_unlike_sites_e": {"Bi1": -1.77, "Bi2": -1.87, "Bi3": -0.78, "Bi4": -1.6, "Bi5": -1.29}, "mean_basin_volumes_Å3": {"Ba": 31.4, "Bi": 51.8}}, "ground_state": {"method": "r²SCAN+rVV10", "program": "our DFT code", "energy_above_hull_meV_per_atom": 11, "magnetic_order": "ferromagnetic", "kind_of_order_is_decided_in_this_method": false}, "notes_on_the_results": {"notes": ["The remaining notes are on the crystal's structure and ground state.", "The crystal lies 11 meV per atom above another structure of this formula, one built by analogy with a form of Ba₁₁Sb₁₀, in space group Immm.", "The magnetic order is undecided, since a rougher run with opposed spins, which are slight within the atomic spheres, ended near or below parallel spins and wasn't followed up. DFT often gives a metal weak moments that the real one lacks, so this one's may not be real.", "The moments vanish in a run with spin–orbit coupling, so the magnetic order that is given may exist only without it."]}, "run_times": {"this_property": ["Our DFT code, r²SCAN+rVV10 single point with Bader charges (42 atoms, 75 k-points, spin-polarised): 5.3 min on 16 vCPUs (AMD EPYC)."]}}